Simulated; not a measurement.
{"formula": "RbKS", "space_group": "Pnma", "property": "Seebeck coefficient against doping and temperature", "of": {"carriers": "electrons"}, "method": {"name": "Boltzmann equation at a constant relaxation time, on HSE06's bands with spin–orbit coupling, as our own script fitted them to its levels and r²SCAN's", "program": "The DFT code and BoltzTraP2 26.3.1", "known_error": "In our only tests with gaps over 1 eV in r²SCAN, on three oxides and TiCoSb, whose gaps reach 2.2 eV, it fell short of all 14 measured coefficients, typically by a third. Our checks add no k-points between the lines that a note describes, so a value can occasionally be off by several times what they show, above all where many bands cross near an edge, as in a supercell."}, "notes": ["Each mass is that of one parabolic band with as many electrons and the same conductivity or Seebeck coefficient.", "The values without an axis are for grains of all orientations side by side.", "While one sign of carrier conducts, the coefficient depends on how the relaxation time changes with energy, and not on its length. The second set of values has scattering in proportion to the density of states, which in doped crystals missed measurements by more, nearly always falling short, and sometimes had the wrong sign.", "The highest power factor is sought among the dopings of 10¹⁷ to 10²¹ per cm³ that give the coefficient the carriers' own sign, and leave the Fermi level within 0.5 eV of the gap.", "Doping only moves the Fermi level in the static crystal's bands, which is crude at 10²¹ per cm³. Phonon drag and polarons are left out, and whether the crystal can be so doped or so heated isn't calculated.", "The remaining notes are on the crystal's structure and ground state.", "The gap in r²SCAN+rVV10 is typically 20 to 30% too narrow, by our tests."], "caution": "The crystal's structure or ground state is in some doubt; see the notes after the results.", "structure": {"cell": {"a": 8.135, "b": 4.977, "c": 9.38}, "sites": [["Rb", "4c", 0.0209, 0.25, 0.1821], ["K", "4c", 0.1502, 0.25, 0.576], ["S", "4c", 0.2635, 0.25, 0.8923]], "relaxed_in": "r²SCAN+rVV10", "starting_structure": "a calculated one from the Materials Project"}, "values": {"net_doping_per_cm3": [1e+18, 1e+19, 1e+20, 1e+21], "seebeck_coefficient_microvolt_per_K": {"300 K": [-345, -161, -45, null], "600 K": [-435, -242, -87, null], "900 K": [-489, -294, -122, null]}, "seebeck_coefficient_with_scattering_by_density_of_states_microvolt_per_K": {"300 K": [-301, null, -26, null], "600 K": [-387, -197, -54, null], "900 K": [-438, -244, -81, null]}, "seebeck_coefficient_by_axis_microvolt_per_K": {"a": {"300 K": [null, null, -45, null], "600 K": [-435, -242, -86, null], "900 K": [-488, -293, -121, null]}, "b": {"300 K": [-345, -161, -45, null], "600 K": [-435, -242, -87, null], "900 K": [-489, -294, -122, null]}, "c": {"300 K": [-345, null, -46, null], "600 K": [-435, -243, -87, null], "900 K": [-490, -294, -123, null]}}, "conductivity_over_relaxation_time_1e18_per_ohm_m_s": {"300 K": [0.088, 0.87, 8.0, null], "600 K": [0.085, 0.84, 7.9, null], "900 K": [0.082, 0.82, 7.7, null]}, "conductivity_over_relaxation_time_by_axis_1e18_per_ohm_m_s": {"a": {"300 K": [null, null, 8.1, null], "600 K": [0.086, 0.86, 8.0, null], "900 K": [0.083, 0.83, 7.8, null]}, "b": {"300 K": [0.085, 0.84, 7.7, null], "600 K": [0.082, 0.81, 7.6, null], "900 K": [0.079, 0.79, 7.4, null]}, "c": {"300 K": [0.089, null, 8.2, null], "600 K": [0.086, 0.86, 8.1, null], "900 K": [0.084, 0.83, 7.9, null]}}, "fermi_level_above_the_conduction_band_bottom_eV": {"300 K": [-0.04, 0.04, 0.23, null], "600 K": [-0.13, 0.0, 0.23, null], "900 K": [-0.25, -0.06, 0.21, null]}, "conductivity_mass_in_electron_masses": {"300 K": [0.32, 0.32, 0.35, null], "600 K": [0.33, 0.33, 0.36, null], "900 K": [0.34, 0.35, 0.37, null]}, "seebeck_mass_in_electron_masses": {"300 K": [0.31, 0.31, 0.33, null], "600 K": [0.32, 0.32, 0.33, null], "900 K": [0.32, 0.32, 0.33, null]}, "highest_power_factor_over_relaxation_time_1e10_W_per_m_K2_s": {"300 K": null, "600 K": 6.4, "900 K": 12}, "doping_at_that_power_factor_per_cm3": {"300 K": null, "600 K": 4e+19, "900 K": 8e+19}, "seebeck_coefficient_at_that_power_factor_microvolt_per_K": {"300 K": null, "600 K": -135, "900 K": -134}, "gap_of_these_bands_eV": 3.41}, "ground_state": {"method": "r²SCAN+rVV10", "program": "dft", "energy_above_hull_meV_per_atom": 0, "magnetic_order": "none"}, "notes_on_the_results": {"notes": ["The bands are r²SCAN's, corrected by a fit to HSE06's own levels at 42 k-points. Near the edges the fit misses a point that is left out of it by about 2 meV, on average.", "The bands have a gap of 3.41 eV, against a gap of 2.97 eV in r²SCAN with spin–orbit coupling.", "Within 0.3 eV of their bottom, the conduction bands have minima at Γ (one valley).", "The sums count the calculated bands' states within 1.2 eV of the band edges, with BoltzTraP2's limit on the Fermi function's argument (fd._FD_XMAX) set to 60. For the second set, our script finds the mean squared velocity at each energy in bins of 0.005 meV, on up to eight randomly shifted k-meshes.", "BoltzTraP2 interpolated the bands from 260 k-points that symmetry leaves distinct, and misses further points near the edges by about 1 meV. The crystal's lattice planes lie up to 9.4 Å apart, so each k-point near a band edge was put on a line of 12 across the zone, at right angles to those planes. As a check, the sums were repeated with lines of half as many, and with a Fourier series that is smoother from one line to the next, each time with other random shifts. That changes the given tables of Seebeck coefficients and conductivities by 5% or less, with a coefficient's size taken as at least 86 μV/K and at most 500. Any that it changes by over 5%, or doesn't give, is null, as is an axis's coefficient wherever its conductivity is. So is any mass or power factor that rests on one, or itself changes by over 10%, or whose best doping isn't settled.", "A Seebeck coefficient is also null where the Fermi level would lie over 0.5 eV beyond the gap, which wasn't calculated.", "The remaining notes are on the crystal's structure and ground state.", "Learned potentials relaxed some other structures of this formula and put them higher, and DFT didn't calculate them, so one may still be lower."]}, "run_times": {"this_property": ["r²SCAN single point, 2 runs (12 atoms): 12 s (24 k-points) and 26 s (108 k-points) on 4 vCPUs (AMD EPYC).", "r²SCAN single point with band energies (12 atoms, 24 k-points, bands at 54 k-points): 8 s on 16 vCPUs (AMD EPYC).", "r²SCAN single point with band energies (12 atoms, 24 k-points, bands at 4 k-points): 13 s on 4 vCPUs (AMD EPYC).", "r²SCAN+SOC single point with band energies, 4 runs (12 atoms, 24 k-points): from 7 s (bands at 8 k-points) to 21 s (bands at 53 k-points) on 16 vCPUs (AMD EPYC), summing to 50 s.", "Gaussian-process model of a hybrid's correction to the bands, 3 runs: 1 to 2 s each on 4 vCPUs, summing to 5 s.", "HSE06+SOC single point with band energies, 2 runs (12 atoms, 12 k-points, light settings): 61 s (bands at 15 k-points) and 80 s (bands at 19 k-points) on 16 vCPUs (AMD EPYC).", "r²SCAN+SOC single point with band energies, 2 runs (12 atoms, 24 k-points, bands at 90 k-points): 54 to 55 s each on 16 vCPUs (Intel Xeon).", "BoltzTraP2, band interpolation and Boltzmann transport, 3 runs (12 atoms, 14 bands): from 19 s to 21 s (both of those: 260 irreducible k-points) on 4 vCPUs (Intel Xeon), summing to 60 s.", "BoltzTraP2, band interpolation and search for valleys (12 atoms, 14 bands, 86 irreducible k-points): 4 s on 4 vCPUs (Intel Xeon).", "Together these used 90 vCPU-minutes."]}}